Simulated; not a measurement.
{"material": "Pm-3m YPt₃(100) on P4₂/mnm RuO₂(110)", "family": "joints between two conductors", "design": {"substrate": "RuO2", "film": "YPt3", "fit": 1}, "method": "One abrupt interface between two stoichiometric slabs in vacuum, at 0 K, with the film strained to the substrate. Indices are on the axes of each space group's standard setting. Each crystal was relaxed beforehand in r²SCAN+rVV10 in VASP. The learned potential PET-MAD ranked its faces and endings, and with D3 chose the arrangement, and but for magnetic metals and some other magnets set the film's thinning and inner displacements and each slab's far face, which DFT holds as they are. r²SCAN+rVV10 in our DFT code (PAW, 480 eV, dipole correction) relaxed up to 6 Å on each side of the interface, and the same atoms of each slab alone, for up to three pairs of endings. The values are those of the pair with the highest work of separation less the cost of its two cuts, which is the potential's less what the bare slabs gain in DFT.", "check_against_measurements": {"summary": "The works were compared with published values for 30 pairs. The 6 pairs of solid elements, whose values rest on estimated surface energies, were 0.27 J/m² off (root mean square), but the 24 of a metal on a carbide, nitride or boride, mostly measured as liquid drops and then raised by 28% (the median by which the solid metals' calculated surface energies exceed their liquids' measured surface tensions), were 1.3 J/m² too high on average, and their differences hardly beat predicting none (1.15 against 1.26 J/m²). The work functions of 41 faces, nearly all of elements, were 0.31 eV off, and 0.11 eV too low on average. Works between other compounds, and the distance, are unchecked. About a fifth of the library was added after this comparison: most of its magnets, ordered alloys and semimetals, every crystal of over 24 atoms, and those with Pr, Nd or a noble gas.", "properties": {"work of separation": {"bar": "missed, with an error in a change of 1.18 J/m², against a bar of 0.45 and 1.44 for predicting no change", "least_change_taken_as_resolved": "1.45 J/m²"}, "contact potential": {"bar": "missed, with an error in a change of 0.41 eV, against a bar of 0.30 and 0.82 for predicting no change", "least_change_taken_as_resolved": "0.45 eV"}}}, "warnings": ["Nothing tests how far the two crystals would react in time, or whether this interface could be grown. Other faces, endings or oxygen contents can give very different values."], "caution": "Some of these results are doubtful; see the notes after them.", "substrate": {"formula": "RuO2", "space_group": "P4_2/mnm", "lattice_lengths_A": [4.469, 4.469, 3.11], "face": "(110)", "cells_in_the_ending": 1, "outer_planes_before_relaxing": "O, Ru₂O₂ at 1.2 Å, O at 2.5 Å", "on_the_relaxed_bare_face": "each element's outermost atom lies at a depth of 0.0 Å for O and 1.1 Å for Ru", "bare_work_function_eV": 5.49}, "film": {"formula": "YPt3", "space_group": "Pm-3m", "lattice_lengths_A": [4.088, 4.088, 4.088], "face": "(100)", "cells_in_the_ending": 1, "outer_planes_before_relaxing": "YPt, Pt₂ at 2.0 Å", "on_the_relaxed_bare_face": "each element's outermost atom lies at a depth of 0.0 Å for Y and 0.3 Å for Pt", "note": "The lattice lengths are the unstrained crystal's, and the bare levels the strained film's.", "bare_work_function_eV": 3.94}, "fit": "5 cells of YPt₃(100) on 4 of RuO₂(110), with [02-1] along [1-12], in 78.6 Å² and 156 atoms; the film is strained by −2.2% and −3.8% in the plane and +3.1% along its normal", "values": {"work_of_separation_J_per_m2": 3.15, "shortest_distance_across_A": 2.14, "contact_potential_eV": -1.55}, "standard_errors": {}, "definitions": {"work_of_separation_J_per_m2": "The energy to part the interface into two relaxed slabs, with the film still strained.", "shortest_distance_across_A": "The shortest distance between an atom of the substrate and one of the film.", "contact_potential_eV": "The film's work function less the substrate's, on the bare faces that join."}, "search": ["the learned potential PET-MAD, with D3's dispersion, relaxed 32 placings of 2 pairs of endings, and has a work of separation of 2.85 J/m² for this one", "RuO₂ ends, before relaxing and in one cell of its face, in O, Ru₂O₂ at 1.2 Å, O at 2.5 Å", "YPt₃ ends, before relaxing and in one cell of its face, in YPt, Pt₂ at 2.0 Å"], "other_endings": ["in the same DFT with YPt₃ ending in Pt₂, YPt at 2.0 Å, which ranks 1.32 J/m² behind: contact potential −0.11 eV and work of separation 1.82 J/m², with a bare work function of 5.38 eV for YPt₃ and Pt–O nearest across (its joined cell's furthest atom, of Pt, moved 0.32 Å)"], "bonding": "shortest distance across 2.14 Å (Y–O, the film's atom first); contacts within 1.17 times their covalent radii and 0.7 Å of both atoms' shortest: Y–O 16.5 per nm² at 2.14–2.73 Å, Pt–O 1.3 per nm² at 2.30 Å, Pt–Ru 3.8 per nm² at 2.58–2.80 Å, Y–Ru 2.5 per nm² at 2.85 Å", "structure": {"cell_A": [[6.22, 6.32, 0.0], [-6.22, 6.32, 0.0], [0.0, 0.0, 38.4]], "symbols": "O Ru Ru O O O O Ru Ru O O O O Ru Ru O O O O Ru Ru O O O O Ru Ru O O O O Ru Ru O O O O Ru Ru O O O O Ru Ru O O O O Ru Ru O O O O Ru Ru O O O O Ru Ru O O O O Ru Ru O O O O Ru Ru O O O O Ru Ru O O O O Ru Ru O O O O Ru Ru O O O Pt Pt Y Pt Pt Pt Y Pt Pt Pt Y Pt Pt Pt Y Pt Pt Pt Y Pt Pt Pt Y Pt Pt Pt Y Pt Pt Pt Y Pt Pt Pt Y Pt Pt Pt Y Pt Pt Pt Y Pt Pt Pt Y Pt Pt Pt Y Pt Pt Pt Y Pt Pt Pt Y Pt", "substrate_atoms": 96, "positions_from_the_learned_potential_A": [[-3.11, 6.32, 7.18], [3.11, 3.16, 8.45], [-1.56, 6.32, 8.27], [-1.55, 8.28, 8.31], [-1.55, 10.68, 8.3], [-3.11, 6.32, 9.56], [3.11, 3.16, 10.32], [-3.11, 6.32, 11.5], [-1.56, 9.48, 11.53], [4.67, 5.1, 11.52], [-1.55, 7.54, 11.52], [-3.11, 9.48, 12.75], [-3.11, 6.32, 13.45], [3.1, 3.16, 14.69], [-1.56, 6.32, 14.77], [-1.56, 8.26, 14.71], [-1.56, 10.7, 14.68], [-3.09, 6.29, 16.0], [-3.11, 9.47, 16.63], [-3.15, 6.36, 18.14], [-1.51, 9.51, 17.78], [4.71, 5.09, 17.7], [-1.52, 7.55, 18.14], [-2.95, 9.61, 19.25], [-0.0, 0.0, 7.18], [0.0, 3.16, 8.45], [-4.67, 6.32, 8.27], [1.56, 1.96, 8.31], [1.56, 4.36, 8.3], [-6.22, 6.32, 9.56], [-0.0, 3.16, 10.32], [0.0, 0.0, 11.5], [1.55, 3.16, 11.53], [1.56, 5.1, 11.52], [-4.66, 7.54, 11.52], [-0.0, 3.16, 12.75], [0.0, 0.0, 13.45], [0.01, 3.16, 14.69], [-4.62, 6.31, 14.7], [1.56, 1.93, 14.7], [1.55, 4.39, 14.7], [0.04, 12.57, 15.84], [-0.01, 3.18, 16.63], [-0.04, 0.12, 17.72], [1.55, 3.16, 17.82], [1.58, 5.06, 17.9], [-4.69, 7.57, 17.9], [-0.16, 3.02, 19.25], [-0.0, 6.32, 7.18], [0.0, 9.48, 8.45], [1.55, 6.32, 8.27], [1.56, 8.28, 8.31], [1.56, 10.68, 8.3], [0.0, 6.32, 9.56], [-0.0, 9.48, 10.32], [0.0, 6.32, 11.5], [1.55, 9.48, 11.53], [-4.66, 5.1, 11.52], [1.56, 7.54, 11.52], [-0.0, 9.48, 12.75], [0.0, 6.32, 13.45], [0.0, 9.48, 14.67], [1.51, 6.33, 14.7], [1.55, 8.26, 14.67], [1.57, 10.69, 14.67], [-0.01, 6.34, 16.0], [0.03, 9.45, 16.59], [0.04, 6.27, 18.14], [1.55, 9.48, 17.81], [-4.72, 5.13, 18.04], [1.6, 7.5, 18.04], [0.05, 9.62, 19.2], [3.11, 6.32, 7.18], [-3.11, 3.16, 8.45], [4.66, 6.32, 8.27], [-1.55, 1.96, 8.31], [-1.55, 4.36, 8.3], [3.11, 6.32, 9.56], [3.11, 9.48, 10.32], [3.11, 6.32, 11.5], [-1.56, 3.16, 11.53], [-1.55, 5.1, 11.52], [4.67, 7.54, 11.52], [3.11, 9.48, 12.75], [3.11, 6.32, 13.45], [-3.11, 3.16, 14.67], [4.66, 6.32, 14.65], [-1.55, 1.94, 14.69], [-1.55, 4.38, 14.71], [3.08, 6.39, 15.84], [3.07, 9.5, 16.59], [3.15, 6.2, 17.72], [-1.6, 3.13, 17.78], [-1.59, 5.09, 18.15], [4.62, 7.55, 17.7], [3.06, 9.33, 19.19], [0.93, 7.57, 31.22], [-1.56, 6.31, 31.21], [-0.94, 8.2, 29.19], [0.31, 5.68, 29.16], [0.93, 7.57, 27.07], [-1.56, 6.31, 27.07], [-0.96, 8.21, 24.98], [0.32, 5.69, 25.0], [0.89, 7.55, 22.95], [-1.56, 6.31, 22.86], [-1.21, 8.25, 20.37], [0.36, 5.88, 20.87], [4.66, 6.31, 31.22], [2.17, 5.04, 31.21], [2.79, 6.94, 29.19], [4.04, 4.41, 29.16], [4.66, 6.31, 27.07], [2.17, 5.04, 27.07], [2.81, 6.95, 24.98], [4.03, 4.43, 24.97], [4.66, 6.31, 22.74], [2.15, 5.08, 22.88], [2.66, 7.32, 20.23], [3.86, 4.81, 20.77], [-0.32, 3.78, 31.22], [3.41, 8.84, 31.21], [-2.18, 4.41, 29.19], [-0.94, 1.89, 29.16], [-0.31, 3.78, 27.07], [3.42, 8.83, 27.07], [-2.16, 4.41, 24.98], [-0.93, 1.87, 24.97], [-0.3, 3.8, 22.84], [3.52, 8.82, 22.87], [-1.91, 4.38, 20.37], [-0.76, 1.51, 20.8], [-2.8, 8.84, 31.22], [0.93, 1.25, 31.21], [1.55, 3.15, 29.19], [-3.43, 6.94, 29.16], [-2.8, 8.83, 27.07], [0.93, 1.25, 27.07], [1.55, 3.15, 24.96], [-3.44, 6.93, 25.0], [-2.82, 8.82, 22.84], [0.94, 1.21, 22.89], [1.55, 3.15, 20.68], [-3.47, 6.75, 20.87], [-4.05, 5.04, 31.22], [-0.32, 10.1, 31.21], [0.31, 11.99, 29.19], [1.55, 9.47, 29.16], [-4.05, 5.04, 27.07], [-0.31, 10.1, 27.07], [0.29, 11.99, 24.98], [1.55, 9.47, 25.01], [-4.01, 5.07, 22.96], [-0.43, 10.12, 22.87], [0.45, 11.64, 20.23], [1.55, 9.48, 21.3]], "relaxed_positions_A": [[-3.11, 6.32, 7.18], [3.11, 3.16, 8.45], [-1.56, 6.32, 8.27], [-1.55, 8.28, 8.31], [-1.55, 10.68, 8.3], [-3.11, 6.32, 9.56], [3.11, 3.16, 10.32], [-3.11, 6.32, 11.5], [-1.56, 9.48, 11.53], [4.67, 5.1, 11.52], [-1.55, 7.54, 11.52], [-3.11, 9.48, 12.75], [-3.11, 6.32, 13.45], [3.11, 3.16, 14.66], [-1.56, 6.32, 14.76], [-1.55, 8.25, 14.69], [-1.55, 10.7, 14.66], [-3.1, 6.32, 15.99], [-3.1, 9.48, 16.58], [-3.18, 6.39, 18.08], [-1.54, 9.5, 17.74], [4.69, 5.08, 17.75], [-1.53, 7.57, 18.05], [-3.03, 9.49, 19.12], [-0.0, 0.0, 7.18], [0.0, 3.16, 8.45], [-4.67, 6.32, 8.27], [1.56, 1.96, 8.31], [1.56, 4.36, 8.3], [-6.22, 6.32, 9.56], [-0.0, 3.16, 10.32], [0.0, 0.0, 11.5], [1.55, 3.16, 11.53], [1.56, 5.1, 11.52], [-4.66, 7.54, 11.52], [0.0, 3.16, 12.75], [0.0, 0.0, 13.45], [0.0, 3.17, 14.65], [-4.64, 6.32, 14.72], [1.56, 1.93, 14.69], [1.55, 4.39, 14.67], [0.02, 12.62, 15.89], [0.01, 3.24, 16.57], [-0.14, 0.16, 17.84], [1.56, 3.2, 17.75], [1.62, 5.12, 17.89], [-4.73, 7.61, 17.9], [-0.1, 3.1, 19.18], [-0.0, 6.32, 7.18], [0.0, 9.48, 8.45], [1.55, 6.32, 8.27], [1.56, 8.28, 8.31], [1.56, 10.68, 8.3], [0.0, 6.32, 9.56], [-0.0, 9.48, 10.32], [0.0, 6.32, 11.5], [1.55, 9.48, 11.53], [-4.66, 5.1, 11.52], [1.56, 7.54, 11.52], [0.0, 9.48, 12.75], [0.0, 6.32, 13.45], [0.0, 9.48, 14.65], [1.54, 6.32, 14.72], [1.56, 8.25, 14.68], [1.55, 10.71, 14.65], [-0.01, 6.33, 16.0], [0.01, 9.49, 16.57], [0.07, 6.33, 18.06], [1.56, 9.57, 17.74], [-4.79, 5.19, 18.03], [1.64, 7.6, 17.97], [0.07, 9.47, 19.18], [3.11, 6.32, 7.18], [-3.11, 3.16, 8.45], [4.66, 6.32, 8.27], [-1.55, 1.96, 8.31], [-1.55, 4.36, 8.3], [3.11, 6.32, 9.56], [3.11, 9.48, 10.32], [3.11, 6.32, 11.5], [-1.56, 3.16, 11.53], [-1.55, 5.1, 11.52], [4.67, 7.54, 11.52], [3.11, 9.48, 12.75], [3.11, 6.32, 13.45], [-3.11, 3.17, 14.64], [4.66, 6.32, 14.69], [-1.56, 1.94, 14.69], [-1.55, 4.4, 14.67], [3.1, 6.32, 15.9], [3.09, 9.63, 16.55], [3.19, 6.32, 17.9], [-1.58, 3.26, 17.7], [-1.56, 5.16, 18.09], [4.59, 7.69, 17.66], [3.1, 9.62, 19.08], [0.99, 7.32, 31.24], [-1.5, 6.06, 31.23], [-0.87, 7.95, 29.21], [0.37, 5.43, 29.18], [1.0, 7.32, 27.09], [-1.49, 6.06, 27.09], [-0.87, 8.02, 24.88], [0.39, 5.42, 25.03], [1.13, 7.21, 22.99], [-1.28, 6.07, 22.8], [-1.3, 8.18, 20.32], [0.61, 5.84, 20.76], [4.73, 6.06, 31.24], [2.24, 4.79, 31.23], [2.86, 6.69, 29.21], [4.11, 4.16, 29.18], [4.73, 6.06, 27.09], [2.24, 4.79, 27.09], [2.89, 6.7, 25.03], [4.05, 4.16, 25.07], [4.55, 6.52, 22.7], [2.21, 4.8, 22.87], [2.17, 8.07, 20.23], [3.45, 5.6, 20.44], [-0.25, 3.53, 31.24], [3.48, 8.59, 31.23], [-2.12, 4.16, 29.21], [-0.87, 1.64, 29.18], [-0.25, 3.53, 27.09], [3.48, 8.58, 27.09], [-2.09, 4.19, 24.97], [-0.87, 1.62, 24.98], [-0.27, 3.53, 22.81], [3.4, 8.89, 22.75], [-1.72, 4.39, 20.36], [-0.83, 1.38, 20.51], [-2.74, 8.59, 31.24], [0.99, 1.0, 31.23], [1.62, 2.9, 29.21], [-3.36, 6.69, 29.18], [-2.74, 8.58, 27.09], [1.0, 1.0, 27.09], [1.6, 2.86, 24.94], [-3.37, 6.67, 25.08], [-2.91, 8.2, 22.82], [0.83, 1.02, 22.74], [1.63, 3.05, 20.59], [-3.53, 6.62, 20.63], [-3.98, 4.79, 31.24], [-0.25, 9.85, 31.23], [0.37, 11.74, 29.21], [1.62, 9.22, 29.18], [-3.98, 4.79, 27.09], [-0.25, 9.85, 27.09], [0.31, 11.7, 24.78], [1.64, 9.22, 25.07], [-3.76, 5.17, 22.8], [-1.56, 10.32, 22.39], [0.39, 11.39, 20.26], [0.81, 9.62, 22.44]], "largest_force_eV_per_A": 0.071}, "notes_on_the_results": {"warnings": ["The joined cell has rearranged, moving an atom of Pt in YPt₃ by 1.9 Å, and another search could end elsewhere."]}, "run_times": ["structure search with the learned potential PET-MAD and D3 (156 atoms): 433 s on 16 vCPUs (Intel Xeon).", "r²SCAN+rVV10 relaxation of a slab in our DFT code, 5 runs (60 to 156 atoms): 52 to 795 s each on 16 vCPUs (AMD EPYC, Intel Xeon).", "r²SCAN+rVV10 single point of a slab in our DFT code, 5 runs (60 to 156 atoms): 73 to 532 s each on 16 vCPUs (AMD EPYC, Intel Xeon)."]}